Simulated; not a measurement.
{"formula": "Rb2Mn2(SO4)3", "space_group": "P2_13", "property": "refractive index and optical absorption", "method": {"name": "r²SCAN+U by independent particles, moved to HSE06's gap, without excitons, local fields, phonons or spin–orbit coupling", "program": "dft", "known_error": "We have no test on magnets, and in our tests on 54 other crystals with direct gaps over 1.2 eV, it missed the refractive index measured below the gap by 3% on average."}, "notes": ["In a magnet one shift for all transitions is crude, and those within an ion's own shell, which colour many such crystals, are missing.", "The onsets share the error of HSE06's gap. We have no test on such salts of divalent manganese, and in our tests on ten ionic halides without moments, to which it gave 4 to 6 eV, HSE06 was 1.1 to 2.6 eV narrower than the measured band gap.", "The remaining notes are on the crystal's structure and ground state.", "In our tests on oxides of divalent Mn or Ni, the gap in r²SCAN with a U was mostly too narrow, by up to 1.8 eV.", "r²SCAN+U can choose the wrong magnetic order, or give one to a crystal that really has none."], "caution": "The crystal's structure or ground state is in some doubt; see the notes after the results.", "structure": {"cell": {"a": 10.23}, "sites": [["Rb", "4a", 0.0497, 0.0497, 0.0497], ["Rb", "4a", 0.816, 0.816, 0.816], ["Mn", "4a", 0.3346, 0.3346, 0.3346], ["Mn", "4a", 0.5945, 0.5945, 0.5945], ["S", "12b", 0.0173, 0.2184, 0.3764], ["O", "12b", 0.0014, 0.0572, 0.7425], ["O", "12b", 0.0003, 0.081, 0.3335], ["O", "12b", 0.0364, 0.8055, 0.2255], ["O", "12b", 0.0988, 0.8439, 0.7467]], "relaxed_in": "r²SCAN+U (U = 1.7 eV on Mn)", "starting_structure": "a measured one from the Crystallography Open Database"}, "values": {"refractive_index_at_long_wavelengths": 1.61, "electronic_permittivity": 2.6, "refractive_index_at_589_nm": 1.63, "abbe_number": 73, "onset_of_direct_absorption_at_1_per_μm_eV": 6.57, "onset_above_band_gap_eV": 0.33, "onset_of_direct_absorption_at_10_per_μm_eV": 7.6, "direct_absorption_at_589_nm_per_μm": 0, "efficiency_of_an_ideal_solar_cell_0.5_μm_thick_by_direct_absorption_percent": 0.0}, "measured": ["The measured refractive index is 1.59, on a powder (Swanson et al., NBS Monograph 25, Section 7, 1969).", "An index that is measured with visible or near-infrared light lies above its long-wavelength limit, and the more so the nearer the light is to the gap.", "Measured: refractive index 1.6 (langbeinite, single crystal, 450 to 650 nm).", "Measured: refractive index 1.59 (langbeinite).", "Measured: refractive index 1.6 (at 450-650 nm)."], "ground_state": {"method": "r²SCAN+U", "program": "dft", "energy_above_hull_meV_per_atom": 0, "magnetic_order": "antiferromagnetic", "kind_of_order_is_decided_in_this_method": false}, "notes_on_the_results": {"notes": ["Every transition is moved up by 1.07 eV, which makes the least direct gap 6.24 eV, as in HSE06. That is also its band gap.", "The transition across r²SCAN+U's least direct gap, at Γ, is forbidden or nearly so: its Kane energy 2|p|²/m is under 0.01 eV. The first transition at that point whose mean Kane energy is 1 eV or more lies 2.05 eV higher.", "Direct absorption that is under 1 per μm, but can still matter in a thick piece, begins at the least direct gap of 6.24 eV.", "The polarisations' onsets lie close together: their spread, from where one reaches 1 per μm to where all do, is 0.02 eV.", "Up to 13 eV, the mean ε₂, smoothed by 0.1 eV, has peaks of 0.20 at 6.9 eV, 0.86 at 8.0 eV and 3.0 at 10.6 eV.", "The remaining notes are on the crystal's structure and ground state.", "The magnetic order is undecided, since the lowest states are too close to rank with confidence."]}, "run_times": {"this_property": ["HSE06 single point with band energies (76 atoms, 4 k-points, bands at 4 k-points, spin-polarised): 2.9 min on 32 vCPUs (Intel Xeon).", "r²SCAN+U single point with independent-particle optics (76 atoms, 54 k-points, 543 bands, k·p interpolation between the k-points, spin-polarised): 18 min on 16 vCPUs (Intel Xeon).", "r²SCAN+U single point with independent-particle optics (76 atoms, 54 k-points, 1 k-point for the optics, 182 empty bands, spin-polarised): 23 min on 16 vCPUs (Intel Xeon).", "Together these used 13 vCPU-hours."]}}